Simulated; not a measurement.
{"formula": "La4N2S3", "space_group": "Pnnm", "property": "shifts of the vibrations at Γ with pressure", "method": {"name": "harmonic modes at Γ, from force constants by perturbation theory in r²SCAN, in cells with 2% less and more volume, with the shape and atoms relaxed", "program": "The DFT code, with our own scripts for the modes and their slopes", "known_error": "In our tests on 14 insulators without moments, half of 62 measured slopes, all under 10 cm⁻¹ per GPa, were met within 0.4, and nine in ten within 1.1."}, "notes": ["A Grüneisen parameter is −d ln ν/d ln V, and a slope is that times the frequency over the bulk modulus, both at zero pressure and 0 K.", "Under 50 cm⁻¹ neither a Grüneisen parameter nor a slope counts as a value, since a small error in the forces can change them much.", "In our tests, two codes' Grüneisen parameters differed by up to 0.15 for lines above 170 cm⁻¹, and mostly by up to 0.4 for those from 90 to 150, and none under 90 was compared. For a line near 90 cm⁻¹ that pressure softens fast, they were −5.9 and −4.4.", "Polar modes are taken at their transverse frequencies.", "The remaining notes are on the crystal's structure and ground state.", "The gap in r²SCAN is typically 20 to 30% too narrow, by our tests."], "structure": {"cell": {"a": 6.719, "b": 15.664, "c": 4.087}, "sites": [["La", "4g", 0.2197, 0.4349, 0], ["La", "4g", 0.2713, 0.1555, 0], ["N", "4g", 0.1271, 0.5831, 0], ["S", "2a", 0, 0, 0], ["S", "4g", 0.2892, 0.7985, 0]], "relaxed_in": "r²SCAN", "starting_structure": "a calculated one from the Materials Project"}, "values": {"highest_mode_slope_cm-1_per_GPa": -1.3, "highest_mode_gruneisen_parameter": -0.11, "least_gruneisen_parameter_of_modes_from_50_cm-1": -3.4, "modes": [{"frequency_cm-1": 37, "symmetry": "B2u", "allowed_in": "infrared", "gruneisen_parameter": null, "slope_cm-1_per_GPa": null, "kinetic_energy_and_motion": "La 89%"}, {"frequency_cm-1": 56, "symmetry": "Au", "allowed_in": "neither Raman nor infrared", "gruneisen_parameter": 1.6, "slope_cm-1_per_GPa": 2.0, "kinetic_energy_and_motion": "La 89%"}, {"frequency_cm-1": 64, "symmetry": "B2g", "allowed_in": "Raman", "gruneisen_parameter": 1.2, "slope_cm-1_per_GPa": 1.8, "kinetic_energy_and_motion": "La 89%"}, {"frequency_cm-1": 68, "symmetry": "Ag", "allowed_in": "Raman", "gruneisen_parameter": 3.1, "slope_cm-1_per_GPa": 4.8, "kinetic_energy_and_motion": "La 84%"}, {"frequency_cm-1": 80, "symmetry": "B3g", "allowed_in": "Raman", "gruneisen_parameter": 1.5, "slope_cm-1_per_GPa": 2.7, "kinetic_energy_and_motion": "La 99%"}, {"frequency_cm-1": 82, "symmetry": "B1g", "allowed_in": "Raman", "gruneisen_parameter": 1.0, "slope_cm-1_per_GPa": 1.9, "kinetic_energy_and_motion": "La 99%"}, {"frequency_cm-1": 88, "symmetry": "B3u", "allowed_in": "infrared", "gruneisen_parameter": 0.5, "slope_cm-1_per_GPa": 1.0, "kinetic_energy_and_motion": "La 74%, S 23%"}, {"frequency_cm-1": 98, "symmetry": "Au", "allowed_in": "neither Raman nor infrared", "gruneisen_parameter": 0.9, "slope_cm-1_per_GPa": 2.0, "kinetic_energy_and_motion": "La 91%"}, {"frequency_cm-1": 103, "symmetry": "B1u", "allowed_in": "infrared", "gruneisen_parameter": 1.2, "slope_cm-1_per_GPa": 2.8, "kinetic_energy_and_motion": "La 95%"}, {"frequency_cm-1": 105, "symmetry": "Ag", "allowed_in": "Raman", "gruneisen_parameter": -0.2, "slope_cm-1_per_GPa": -0.5, "kinetic_energy_and_motion": "La 93%"}, {"frequency_cm-1": 108, "symmetry": "B3g", "allowed_in": "Raman", "gruneisen_parameter": 1.8, "slope_cm-1_per_GPa": 4.4, "kinetic_energy_and_motion": "La 89%"}, {"frequency_cm-1": 111, "symmetry": "B2g", "allowed_in": "Raman", "gruneisen_parameter": 2.0, "slope_cm-1_per_GPa": 5.2, "kinetic_energy_and_motion": "La 92%"}, {"frequency_cm-1": 113, "symmetry": "B3u", "allowed_in": "infrared", "gruneisen_parameter": -3.2, "slope_cm-1_per_GPa": -8.3, "kinetic_energy_and_motion": "S 54%, La 44%"}, {"frequency_cm-1": 115, "symmetry": "B2u", "allowed_in": "infrared", "gruneisen_parameter": -0.2, "slope_cm-1_per_GPa": -0.6, "kinetic_energy_and_motion": "La 89%"}, {"frequency_cm-1": 117, "symmetry": "B3u", "allowed_in": "infrared", "gruneisen_parameter": 0.5, "slope_cm-1_per_GPa": 1.4, "kinetic_energy_and_motion": "La 84%"}, {"frequency_cm-1": 120, "symmetry": "Ag", "allowed_in": "Raman", "gruneisen_parameter": -3.4, "slope_cm-1_per_GPa": -9.2, "kinetic_energy_and_motion": "S 81%, La 19%"}, {"frequency_cm-1": 121, "symmetry": "B1g", "allowed_in": "Raman", "gruneisen_parameter": 0.3, "slope_cm-1_per_GPa": 0.8, "kinetic_energy_and_motion": "La 88%"}, {"frequency_cm-1": 141, "symmetry": "B1g", "allowed_in": "Raman", "gruneisen_parameter": 0.1, "slope_cm-1_per_GPa": 0.2, "kinetic_energy_and_motion": "La 92%"}, {"frequency_cm-1": 158, "symmetry": "B2u", "allowed_in": "infrared", "gruneisen_parameter": -0.2, "slope_cm-1_per_GPa": -0.9, "kinetic_energy_and_motion": "S 60%, La 39%"}, {"frequency_cm-1": 158, "symmetry": "B3u", "allowed_in": "infrared", "gruneisen_parameter": -0.2, "slope_cm-1_per_GPa": -0.8, "kinetic_energy_and_motion": "La 84%, S 16%"}, {"frequency_cm-1": 160, "symmetry": "B1g", "allowed_in": "Raman", "gruneisen_parameter": -1.2, "slope_cm-1_per_GPa": -4.6, "kinetic_energy_and_motion": "S 83%, La 16%"}, {"frequency_cm-1": 161, "symmetry": "Ag", "allowed_in": "Raman", "gruneisen_parameter": 0.8, "slope_cm-1_per_GPa": 2.8, "kinetic_energy_and_motion": "La 95%"}, {"frequency_cm-1": 178, "symmetry": "B2u", "allowed_in": "infrared", "gruneisen_parameter": 0.01, "slope_cm-1_per_GPa": 0.0, "kinetic_energy_and_motion": "La 64%, S 35%"}, {"frequency_cm-1": 198, "symmetry": "B1g", "allowed_in": "Raman", "gruneisen_parameter": 0.68, "slope_cm-1_per_GPa": 3.0, "kinetic_energy_and_motion": "La 86%"}, {"frequency_cm-1": 198, "symmetry": "B2g", "allowed_in": "Raman", "gruneisen_parameter": 1.62, "slope_cm-1_per_GPa": 7.3, "kinetic_energy_and_motion": "S 63%, N 19%, La 18%"}, {"frequency_cm-1": 198, "symmetry": "B2u", "allowed_in": "infrared", "gruneisen_parameter": 2.02, "slope_cm-1_per_GPa": 9.1, "kinetic_energy_and_motion": "S 84%, La 15%"}, {"frequency_cm-1": 201, "symmetry": "Ag", "allowed_in": "Raman", "gruneisen_parameter": 0.4, "slope_cm-1_per_GPa": 1.8, "kinetic_energy_and_motion": "La 96%"}, {"frequency_cm-1": 204, "symmetry": "B3u", "allowed_in": "infrared", "gruneisen_parameter": 2.4, "slope_cm-1_per_GPa": 11.1, "kinetic_energy_and_motion": "S 86%"}, {"frequency_cm-1": 208, "symmetry": "B1u", "allowed_in": "infrared", "gruneisen_parameter": 1.15, "slope_cm-1_per_GPa": 5.5, "kinetic_energy_and_motion": "S 92%"}, {"frequency_cm-1": 211, "symmetry": "Au", "allowed_in": "neither Raman nor infrared", "gruneisen_parameter": 1.06, "slope_cm-1_per_GPa": 5.1, "kinetic_energy_and_motion": "S 93%"}, {"frequency_cm-1": 214, "symmetry": "B3u", "allowed_in": "infrared", "gruneisen_parameter": 1.3, "slope_cm-1_per_GPa": 6.3, "kinetic_energy_and_motion": "S 88%"}, {"frequency_cm-1": 215, "symmetry": "B2u", "allowed_in": "infrared", "gruneisen_parameter": 1.54, "slope_cm-1_per_GPa": 7.5, "kinetic_energy_and_motion": "S 86%"}, {"frequency_cm-1": 216, "symmetry": "B3g", "allowed_in": "Raman", "gruneisen_parameter": 1.16, "slope_cm-1_per_GPa": 5.7, "kinetic_energy_and_motion": "S 88%"}, {"frequency_cm-1": 233, "symmetry": "Ag", "allowed_in": "Raman", "gruneisen_parameter": 1.09, "slope_cm-1_per_GPa": 5.8, "kinetic_energy_and_motion": "S 89%"}, {"frequency_cm-1": 249, "symmetry": "Au", "allowed_in": "neither Raman nor infrared", "gruneisen_parameter": 3.31, "slope_cm-1_per_GPa": 18.7, "kinetic_energy_and_motion": "S 88%"}, {"frequency_cm-1": 249, "symmetry": "B1u", "allowed_in": "infrared", "gruneisen_parameter": 3.26, "slope_cm-1_per_GPa": 18.5, "kinetic_energy_and_motion": "S 87%"}, {"frequency_cm-1": 250, "symmetry": "B3g", "allowed_in": "Raman", "gruneisen_parameter": 0.97, "slope_cm-1_per_GPa": 5.5, "kinetic_energy_and_motion": "N 98%; stretches La–N"}, {"frequency_cm-1": 253, "symmetry": "B2u", "allowed_in": "infrared", "gruneisen_parameter": 2.44, "slope_cm-1_per_GPa": 14.0, "kinetic_energy_and_motion": "S 89%"}, {"frequency_cm-1": 254, "symmetry": "B3u", "allowed_in": "infrared", "gruneisen_parameter": 2.57, "slope_cm-1_per_GPa": 14.9, "kinetic_energy_and_motion": "S 91%"}, {"frequency_cm-1": 258, "symmetry": "B2g", "allowed_in": "Raman", "gruneisen_parameter": 0.83, "slope_cm-1_per_GPa": 4.9, "kinetic_energy_and_motion": "N 79%, S 20%; stretches La–N"}, {"frequency_cm-1": 284, "symmetry": "B1u", "allowed_in": "infrared", "gruneisen_parameter": 0.46, "slope_cm-1_per_GPa": 3.0, "kinetic_energy_and_motion": "N 95%; stretches La–N"}, {"frequency_cm-1": 284, "symmetry": "Au", "allowed_in": "neither Raman nor infrared", "gruneisen_parameter": 0.44, "slope_cm-1_per_GPa": 2.9, "kinetic_energy_and_motion": "N 93%; stretches La–N"}, {"frequency_cm-1": 295, "symmetry": "B1g", "allowed_in": "Raman", "gruneisen_parameter": 0.52, "slope_cm-1_per_GPa": 3.5, "kinetic_energy_and_motion": "S 84%"}, {"frequency_cm-1": 379, "symmetry": "Ag", "allowed_in": "Raman", "gruneisen_parameter": 0.7, "slope_cm-1_per_GPa": 6.0, "kinetic_energy_and_motion": "N 97%; stretches La–N"}, {"frequency_cm-1": 380, "symmetry": "B1g", "allowed_in": "Raman", "gruneisen_parameter": 0.66, "slope_cm-1_per_GPa": 5.7, "kinetic_energy_and_motion": "N 96%; stretches La–N"}, {"frequency_cm-1": 416, "symmetry": "B2u", "allowed_in": "infrared", "gruneisen_parameter": 0.02, "slope_cm-1_per_GPa": 0.2, "kinetic_energy_and_motion": "N 88%; stretches La–N"}, {"frequency_cm-1": 446, "symmetry": "B3u", "allowed_in": "infrared", "gruneisen_parameter": 0.7, "slope_cm-1_per_GPa": 7.1, "kinetic_energy_and_motion": "N 87%; stretches La–N"}, {"frequency_cm-1": 475, "symmetry": "B2u", "allowed_in": "infrared", "gruneisen_parameter": 0.2, "slope_cm-1_per_GPa": 2.1, "kinetic_energy_and_motion": "N 91%; stretches La–N"}, {"frequency_cm-1": 500, "symmetry": "Ag", "allowed_in": "Raman", "gruneisen_parameter": -0.15, "slope_cm-1_per_GPa": -1.7, "kinetic_energy_and_motion": "N 96%; stretches La–N"}, {"frequency_cm-1": 513, "symmetry": "B3u", "allowed_in": "infrared", "gruneisen_parameter": -0.37, "slope_cm-1_per_GPa": -4.3, "kinetic_energy_and_motion": "N 90%; stretches La–N"}, {"frequency_cm-1": 514, "symmetry": "B1g", "allowed_in": "Raman", "gruneisen_parameter": -0.11, "slope_cm-1_per_GPa": -1.3, "kinetic_energy_and_motion": "N 97%; stretches La–N"}], "bulk_modulus_GPa": 44, "percent_change_of_axes_for_1_percent_of_volume": {"a": 1.06, "b": -0.07, "c": 0.01}}, "ground_state": {"method": "r²SCAN", "program": "dft", "energy_above_hull_meV_per_atom": 0, "magnetic_order": "none"}, "notes_on_the_results": {"notes": ["A separate calculation of its harmonic spectrum, by frozen waves, found no imaginary mode at its own wavevectors."]}, "run_times": {"this_property": ["r²SCAN relaxation in a fixed cell, 6 runs (18 atoms, 100 k-points): from 17 s (3 steps) to 33 s (6 steps) on 16 vCPUs (AMD EPYC), summing to 2.2 min.", "r²SCAN DFPT Γ-point phonons with their ground state, 3 runs (18 atoms, 32 k-points): 43 to 45 s each on 16 vCPUs (AMD EPYC), summing to 2.2 min.", "Together these used 70 vCPU-minutes."]}}